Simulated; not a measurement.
{"formula": "Y2S3", "space_group": "Pnma", "property": "surface energy and band edges", "of": {"face": "(1 0 0)", "termination": "S, with Y at 0.38 Å and S at 1.15 Å beneath it as cut"}, "method": {"name": "r²SCAN on a slab, with HSE06 for the band edges that are marked so", "program": "dft", "known_error": "In our tests on ten faces, ionisation energies were on average 0.4 eV off in HSE06 and 0.8 in r²SCAN, and up to 1.1 and 1.7 too low (MgO), and seven faces' affinities 0.3 and 0.4 eV off on average, and up to 0.9 and 1.2; the surface energy is untested."}, "notes": ["The cut breaks 19.7 Y–S (2.80 to 3.37 Å) bonds per nm², for the two new faces together.", "The slab is bare and stoichiometric. A learned potential (PET-OMat) chose its cut and starting positions, from which r²SCAN relaxed it, with its middle held. A reconstruction may have been missed.", "The remaining notes are on the crystal's structure and ground state.", "A real form can lie above another if it is made at high pressure or temperature. DFT can also misrank two forms, as r²SCAN puts rutile above anatase, and hcp Co above bcc."], "caution": "The crystal's structure or ground state is in some doubt; see the notes after the results.", "values": {"surface_energy_J_per_m2": 0.67, "ionisation_energy_eV": 5.73, "electron_affinity_eV": 4.74, "ionisation_energy_hse06_eV": 6.07, "electron_affinity_hse06_eV": 4.62, "gap_at_face_eV": 0.99, "tensile_surface_stress_averaged_over_directions_N_per_m": 0.1, "outer_atoms_move_out_from_slab_middle_A": {"S": 0.08}}, "structure": {"cell": {"a": 10.638, "b": 3.872, "c": 10.512}, "sites": [["Y", "4c", 0.0099, 0.25, 0.1869], ["Y", "4c", 0.1916, 0.25, 0.5046], ["S", "4c", 0.1188, 0.25, 0.9445], ["S", "4c", 0.273, 0.25, 0.1949], ["S", "4c", 0.4535, 0.25, 0.8729]], "relaxed_in": "r²SCAN", "starting_structure": "a calculated one from the Materials Project", "slab": {"atoms": 40, "thickness_A": 21.3, "surface_cell": {"a": 3.87, "b": 10.51, "gamma": 90.0}}}, "ground_state": {"method": "r²SCAN", "program": "dft", "energy_above_hull_meV_per_atom": 17, "magnetic_order": "none"}, "notes_on_the_results": {"notes": ["The remaining notes are on the crystal's structure and ground state.", "The crystal lies 17 meV per atom above another structure of this formula, one built by analogy with a form of Tm₂S₃, in space group Ia-3.", "Another structure of this formula, a measured one (COD 4030479) in space group P2_1/m, lies 7 meV per atom below the crystal.", "At its size, the gap in r²SCAN is typically 20 to 40% too narrow, by our tests, and can be under half the real one."]}, "run_times": {"this_property": ["The learned potential PET-OMat, first guess at the structure, which DFT may not use (20 atoms): 9 s on 4 vCPUs (AMD EPYC).", "The learned potential PET-OMat, screening and relaxations of candidate slabs, 3 runs (at most 128 atoms): from 54 s (1 face) to 4.1 min (13 faces) on 16 vCPUs (AMD EPYC), summing to 6.2 min.", "r²SCAN relaxation in a fixed cell, 8 runs (cell with vacuum): from 14 s (20 atoms, 18 k-points, 4 steps) to 54 s (60 atoms, 12 k-points, 6 steps) on 16 vCPUs (AMD EPYC), summing to 4.0 min.", "r²SCAN single point, 6 runs (20 atoms): from 16 s (10 k-points, cell with vacuum) to 34 s (24 k-points, cell with vacuum) on 4 vCPUs (AMD EPYC), summing to 2.4 min.", "r²SCAN single point, 8 runs (cell with vacuum): from 10 s (20 atoms, 24 k-points) to 37 s (60 atoms, 16 k-points) on 16 vCPUs (AMD EPYC), summing to 2.9 min.", "r²SCAN single point with band energies, 4 runs (bands at 21 k-points, cell with vacuum): from 28 s (40 atoms, 24 k-points) to 1.9 min (60 atoms, 16 k-points) on 16 vCPUs (AMD EPYC), summing to 4.0 min.", "r²SCAN single point with band energies, 2 runs (20 atoms, bands at 1 k-point): 14 s (32 k-points) and 17 s (48 k-points) on 4 vCPUs (AMD EPYC).", "HSE06 single point (20 atoms, 32 k-points): 22 s on 32 vCPUs (AMD EPYC).", "HSE06 single point, 3 runs (10 k-points, cell with vacuum): from 38 s (20 atoms) to 2.6 min (40 atoms) on 16 vCPUs (AMD EPYC), summing to 3.9 min.", "Together these used 6.0 vCPU-hours.", "These runs were for 4 cuts of its faces together."]}}